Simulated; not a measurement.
{"formula": "NaFeBr3", "space_group": "Ama2", "property": "refractive index and optical absorption", "method": {"name": "r²SCAN+U+rVV10 by independent particles, moved to HSE06's gap, without excitons, local fields, phonons or spin–orbit coupling", "program": "dft", "known_error": "We have no test on magnets, and in our tests on 54 other crystals with direct gaps over 1.2 eV, it missed the refractive index measured below the gap by 3% on average."}, "notes": ["In a magnet one shift for all transitions is crude, and those within an ion's own shell, which colour many such crystals, are missing. Its magnetic order, with its orbitals, has less symmetry than the given structure, and so adds to any difference between polarisations. Domains, or warmth, would average that part out. Local fields would lower the index and the absorption most for light polarised perpendicular to its layers. In our tests on four layered semiconductors, that index less the one within the layers was 0.2 to 0.6 too high, so a large birefringence may be half the real one, and a small one many times too small or of the wrong sign.", "The onsets share the error of HSE06's gap. In our tests on 44 magnetic insulators of 3d metals, HSE06 missed the measured gap, mostly an edge of absorption, by 0.7 eV on average, and was usually too wide.", "The remaining notes are on the crystal's structure and ground state.", "In our tests on five chlorides and bromides, the gap in r²SCAN with a U was up to 1.5 eV too narrow.", "r²SCAN+U+rVV10 can choose the wrong magnetic order, or give one to a crystal that really has none."], "caution": "Some of these results are doubtful; see the notes after them.", "structure": {"cell": {"a": 4.141, "b": 21.344, "c": 6.817}, "sites": [["Na", "4b", 0.25, 0.1673, 0], ["Fe", "4b", 0.25, 0.3772, 0.0493], ["Br", "4b", 0.25, 0.0715, 0.686], ["Br", "4b", 0.25, 0.2783, 0.2387], ["Br", "4b", 0.25, 0.4003, 0.7035]], "relaxed_in": "r²SCAN+U+rVV10 (U = 2.5 eV on Fe)", "starting_structure": "a calculated one from the Alexandria database"}, "values": {"refractive_index_at_long_wavelengths": 1.75, "electronic_permittivity": 3.05, "refractive_index_at_589_nm": 1.79, "refractive_index_at_589_nm_by_polarisation": {"along a": 1.78, "along b": 1.77, "along c": 1.81}, "birefringence_at_long_wavelengths": 0.035, "birefringence_at_589_nm": 0.04, "abbe_number": 28, "onset_of_direct_absorption_at_1_per_μm_eV": 3.79, "onset_above_band_gap_eV": 0.1, "onset_of_direct_absorption_at_10_per_μm_eV": 4.75, "direct_absorption_at_589_nm_per_μm": 0, "efficiency_of_an_ideal_solar_cell_0.5_μm_thick_by_direct_absorption_percent": 0.3}, "ground_state": {"method": "r²SCAN+U+rVV10", "program": "dft", "energy_above_hull_meV_per_atom": 69, "magnetic_order": "antiferromagnetic"}, "notes_on_the_results": {"notes": ["Every transition is moved up by 0.83 eV, which makes the least direct gap 3.75 eV, as in HSE06. The band gap in HSE06 is 3.69 eV, and without phonons nothing is absorbed between the two.", "The transition across r²SCAN+U+rVV10's least direct gap is weak: its Kane energy 2|p|²/m is 0.01 eV, as a mean over polarisations (0.00 along a, 0.04 along b and 0.00 along c). The first transition at that point whose mean Kane energy is 1 eV or more lies 2.41 eV higher.", "Some polarisation reaches 1 per μm at 3.76 eV, and at 3.84 eV all of them do, a spread of 0.09 eV. By axis, it is first reached at 3.84 eV along a, 3.76 eV along b and 3.82 eV along c.", "Up to 11 eV, the mean ε₂, smoothed by 0.1 eV, has peaks of 1.2 at 5.1 eV, 2.0 at 7.2 eV and 4.5 at 9.1 eV.", "The order of its spins splits polarisations that the given structure makes alike, so the spread of the onsets is unsure, and the birefringence may owe something to that order."]}, "run_times": {"this_property": ["HSE06 single point with band energies (20 atoms, 15 k-points, bands at 5 k-points, spin-polarised): 41 s on 16 vCPUs (AMD EPYC).", "r²SCAN+U+rVV10 single point with independent-particle optics (20 atoms, 72 k-points, 218 bands, k·p interpolation between the k-points, spin-polarised): 3.4 min on 16 vCPUs (Intel Xeon).", "r²SCAN+U+rVV10 single point with independent-particle optics (20 atoms, 72 k-points, 1 k-point for the optics, 64 empty bands, spin-polarised): 3.0 min on 16 vCPUs (Intel Xeon).", "Together these used 1.9 vCPU-hours."]}}